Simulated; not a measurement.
{"formula": "Cu2HgSiSe3S", "space_group": "Cm", "property": "surface energy and band edges", "of": {"face": "(1 1 0)", "terminations": ["Se, with Cu at 0.57 Å and S at 1.30 Å beneath it as cut", "Hg, with Se at 0.72 Å beneath it as cut"]}, "method": {"name": "r²SCAN on a slab", "program": "dft"}, "notes": ["The cut breaks 5.8 Cu–Se (2.42 to 2.44 Å), 2.9 Hg–S (2.65 Å) and 2.9 Hg–Se (2.66 Å) bonds per nm², for the two new faces together.", "The slab's two sides differ, so its energy and stress are their means, and any pair of numbers is in the order of the terminations.", "The slab is bare and stoichiometric. A learned potential (PET-OMat) chose its cut.", "The values leave out spin–orbit coupling.", "The remaining notes are on the crystal's structure and ground state.", "r²SCAN puts Cu's and Ag's filled d levels too high, so such a compound's gap is typically 0.6 to 1.1 eV too narrow, and can close."], "caution": "Some of these results are doubtful; see the notes after them.", "structure": {"cell": {"a": 8.026, "b": 8.051, "c": 6.669, "beta": 126.51}, "sites": [["Cu", "4b", 0, 0.2351, 0], ["Hg", "2a", 0.501, 0, 0.4883], ["Si", "2a", 1.0006, 0, 0.4774], ["Se", "2a", 0.6435, 0, 0.2122], ["Se", "4b", 0.1289, 0.2204, 0.7511], ["S", "2a", 0.0912, 0, 0.2314]], "relaxed_in": "r²SCAN", "starting_structure": "a calculated one from the Open Quantum Materials Database", "slab": {"atoms": 32, "thickness_A": 20.1, "surface_cell": {"a": 5.68, "b": 6.67, "gamma": 114.8}}}, "values": {"mean_surface_energy_J_per_m2": null, "ionisation_energy_eV": null, "electron_affinity_eV": null}, "ground_state": {"method": "r²SCAN", "program": "dft", "energy_above_hull_meV_per_atom": 11, "magnetic_order": "none"}, "notes_on_the_results": {"notes": ["As cut, the slab has an electric field inside, from a polar cut or from charge that passes between its sides, and it wasn't relaxed. Another termination of this face needn't have one. Such a field tilts a slab's levels, and makes its energy depend on its thickness. So its figures are unreliable, and none is given as a value."], "on_the_method": {"known_error": "None applies, since it gives no value."}}, "run_times": {"this_property": ["The learned potential PET-OMat, first guess at the structure, which DFT may not use (8 atoms): 11 s on 4 vCPUs (AMD EPYC).", "The learned potential PET-OMat, screening and relaxations of candidate slabs, 4 runs (at most 128 atoms): from 55 s (1 face) to 3.0 min (13 faces) on 16 vCPUs, summing to 5.9 min.", "r²SCAN single point, 23 runs: from 22 s (16 atoms, 105 k-points) to 6.1 min (64 atoms, 54 k-points, cell with vacuum) on 16 vCPUs (AMD EPYC), summing to 41 min.", "r²SCAN single point, 5 runs: from 21 s (8 atoms, 175 k-points) to 54 s (24 atoms, 9 k-points, cell with vacuum) on 4 vCPUs (AMD EPYC), summing to 2.8 min.", "r²SCAN relaxation in a fixed cell, 6 runs (cell with vacuum): from 40 s (24 atoms, 16 k-points, 5 steps) to 3.2 min (64 atoms, 12 k-points, 6 steps) on 16 vCPUs (AMD EPYC), summing to 12 min.", "r²SCAN single point with band energies, 3 runs (cell with vacuum): from 95 s (40 atoms, 25 k-points, bands at 20 k-points) to 3.5 min (64 atoms, 15 k-points, bands at 17 k-points) on 16 vCPUs (AMD EPYC), summing to 8.7 min.", "r²SCAN single point with band energies, 2 runs (8 atoms, bands at 1 k-point): 15 s (100 k-points) and 21 s (5×5×5 k-mesh) on 4 vCPUs (AMD EPYC).", "HSE06 single point with band energies (8 atoms, 100 k-points, bands at 3 k-points): 53 s on 16 vCPUs (AMD EPYC).", "HSE06 single point, 3 runs (cell with vacuum): from 8.7 min (24 atoms, 9 k-points) to 2.2 h (48 atoms, 6 k-points) on 16 vCPUs (AMD EPYC), summing to 4.2 h.", "Together these used 86 vCPU-hours.", "These runs were for 6 cuts of its faces together."]}}